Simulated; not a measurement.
{"formula": "SnH2F4", "space_group": "Cc", "property": "Mössbauer parameters", "of": {"nucleus": "119Sn"}, "method": {"name": "r²SCAN+rVV10", "program": "dft", "known_error": "In our tests its isomer shifts missed 27 measured ones by 0.12 mm/s on average, and its splittings were typically a quarter off, and too large for tin(II)."}, "notes": ["The parameters are for atoms at rest. Velocities are for the γ ray of 23.87 keV. The splitting has the sign of eQVzz, for the excited level's tabulated quadrupole moment Q of −132 mb (Stone, IAEA, INDC(NDS)-0833, 2021).", "The isomer shift is against CaSnO₃ or SnO₂, from the density at the nucleus by a straight line that is fitted to the measured shifts of 27 sites. How well it ranks similar crystals hasn't been tested.", "Spin–orbit coupling is left out, which can move the gradients at and beside Sn. In our tests it moved some heavy elements' by next to nothing, and Bi's in Bi₂Se₃ by over half.", "The remaining notes are on the crystal's structure and ground state.", "The gap of a halide in r²SCAN+rVV10 is typically 25 to 35% too narrow, by our tests."], "caution": "The crystal's structure or ground state is in some doubt; see the notes after the results.", "values": {"sites": {"Sn": {"isomer_shift_mm_per_s": 3.77, "quadrupole_splitting_mm_per_s": 1.97, "Vzz_1e21_V_per_m2": -23.2, "asymmetry": 0.37, "Vzz_axis": "at 39° to its shortest bond (to F)"}}}, "structure": {"cell": {"a": 5.197, "b": 10.201, "c": 7.037, "beta": 102.17}, "sites": [["Sn", "4a", 0, 0.1407, 0], ["H", "4a", 0.0185, 0.4541, 0.6941], ["H", "4a", 0.4179, 0.2586, 0.8759], ["F", "4a", -0.0275, 0.2778, 0.2142], ["F", "4a", 0.2078, 0.4597, 0.6721], ["F", "4a", 0.2811, -0.0547, 0.7248], ["F", "4a", 0.3714, 0.2766, 0.0083]], "relaxed_in": "r²SCAN+rVV10", "starting_structure": "a calculated one from the Alexandria database"}, "ground_state": {"method": "r²SCAN+rVV10", "program": "dft", "energy_above_hull_meV_per_atom": 44, "magnetic_order": "none"}, "notes_on_the_results": {"notes": ["By Löwdin's projections, Sn's valence shell holds 1.84 s and 0.99 p electrons, of which the p orbital along the axis of Vzz holds 0.47 electrons, and the two across it 0.26 each on average. These counts move charge from anions to cations, so they compare only between sites with like neighbours, and to about 0.03 electron. In our tests such counts followed large changes of a gradient, but not always those of about 10%. In a few test crystals an s electron was worth about +3.6 mm/s of shift, and a p electron −0.4.", "The remaining notes are on the crystal's structure and ground state.", "The crystal's relaxation moved far from the starting structure.", "Started from a learned potential's guess instead, DFT relaxes the crystal into another form, with space group Cc and 12.37 Å³ per atom, which is 24 meV per atom lower, and which the energy above the hull doesn't count."]}, "run_times": {"this_property": ["r²SCAN+rVV10 single point with electric field gradients (14 atoms, 245 k-points): 14 s on 16 vCPUs (Intel Xeon).", "r²SCAN+rVV10 single point (14 atoms, 245 k-points): 13 s on 16 vCPUs (Intel Xeon).", "Together these used 7.2 vCPU-minutes."]}}